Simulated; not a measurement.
{"formula": "Y2FeGe2", "space_group": "C2/m", "property": "plasma frequency and Fermi velocity", "method": {"name": "r²SCAN", "program": "The DFT code and BoltzTraP2 26.3.1", "known_error": "In our tests on 28 metals, its plasma frequencies missed the measured ones by 13% in the median and were mostly too high, most of all in the magnets Fe and FeSn, at 1.7 and 2.6 times the measured."}, "notes": ["BoltzTraP2 interpolated the bands from 6452 irreducible k-points. The sums over the Fermi surface are at 300 K, without spin–orbit coupling, averaged over magnetic domains. The plasma frequency is Drude's, unscreened. All electrons are taken to have one mean free path λ, which isn't calculated. Correlations that make electrons heavier are left out.", "These are the figures of the magnetic order that is given, and can change much with that order.", "The remaining notes are on the crystal's structure and ground state.", "r²SCAN puts the magnetic metals Cr, Fe and Co too low in energy beside many of their compounds, so one that has been made can seem unstable, most of all where that element is among its competing phases.", "r²SCAN can give a metal moments that are too large, or that the real one lacks, and can choose the wrong order."], "caution": "The crystal's structure or ground state is in some doubt; see the notes after the results.", "values": {"plasma_frequency_eV": 1.24, "rms_fermi_velocity_1e5_m_per_s": 1.61, "resistivity_times_mean_free_path_1e-16_ohm_m2": 56.0, "lowest_plasma_frequency_eV": 1.1, "highest_plasma_frequency_eV": 1.33, "resistivity_times_mean_free_path_along_best_axis_1e-16_ohm_m2": 48.4, "resistivity_times_mean_free_path_along_worst_axis_1e-16_ohm_m2": 72.7}, "structure": {"cell": {"a": 10.72, "b": 4.22, "c": 10.243, "beta": 118.34}, "sites": [["Y", "4i", 0.0021, 0, 0.3295], ["Y", "4i", 0.1862, 0, 0.1067], ["Fe", "4i", 0.2777, 0, 0.6353], ["Ge", "4i", 0.3477, 0, 0.4312], ["Ge", "4i", 0.4873, 0, 0.1232]], "relaxed_in": "r²SCAN", "starting_structure": "a calculated one from the Open Quantum Materials Database"}, "ground_state": {"method": "r²SCAN", "program": "dft", "energy_above_hull_meV_per_atom": 56, "magnetic_order": "antiferromagnetic"}, "notes_on_the_results": {"notes": ["The plasma frequency is 1.33 eV at 20° from the normal to the ab plane, 1.28 at 20° from a and 1.10 along b, with a root mean square of 1.24. On their own k-mesh, these sums have 0.46 states per eV and atom at the Fermi level.", "The resistivity times λ is 48.4 × 10⁻¹⁶ Ω m² at 9° from c, 52.2 at 9° from the normal to the bc plane and 72.7 along b, with a harmonic mean of 56.0.", "The remaining notes are on the crystal's structure and ground state.", "In its magnetic order, a distortion shifts atoms by up to 0.04 Å, which is averaged out in the structure that is given."]}, "run_times": {"this_property": ["r²SCAN single point with band energies, 26 runs (20 atoms, 240 k-points, spin-polarised): from 1.9 min (bands at 102 k-points) to 4.0 min (bands at 497 k-points) on 16 vCPUs (AMD EPYC), summing to 79 min.", "BoltzTraP2, band interpolation and Boltzmann transport, 4 runs (20 atoms, 16 bands): from 4 s (102 irreducible k-points) to 28 s (2,210 irreducible k-points) on 4 vCPUs (AMD EPYC), summing to 41 s.", "BoltzTraP2, band interpolation and Boltzmann transport (20 atoms, 16 bands, 6,452 irreducible k-points): 2.1 min on 32 vCPUs (AMD EPYC).", "Together these used 22 vCPU-hours."]}}